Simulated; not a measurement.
{"formula": "Ca3SiO5", "space_group": "R3m", "property": "point defect", "of": {"defect": "Al on Si's site", "site": ["Si", "3a", 0, 0, 0.6587]}, "method": {"name": "HSE06 supercell at one k-point, with the atoms held where r²SCAN left them after a search in PBEsol, and corrected for its size", "program": "VASP 6.6.1, with our DFT code for the band gap and the permittivities, and pydefect 0.10.1 for the correction", "known_error": "Only two deep acceptors' levels were checked, which were 0.06 and 0.13 eV deeper than measured; it binds localised holes less deeply than our study in r²SCAN, by up to 2 eV in the widest gaps."}, "notes": ["Charges from +1 to −1 were calculated, in a supercell of 108 atoms whose images lie 11.7 Å apart. There, at one mean-value k-point, away from Γ, VASP relaxed nine defect structures with PBEsol, and then, with r²SCAN, the best at each charge that the defect held. A relaxation stops, often at its first step in the second functional, once it is predicted to gain under 4 meV more in the first or 8 meV in the second, and that gain is counted. One that runs out of steps may have up to 50 meV left. The size correction (after Kumagai and Oba) uses a static permittivity of 8.9 to 10.8 by axis. Of three sites it is on the one that is lowest at a charge of −1, by 0.07 and 0.32 eV in PBEsol. Its other charges were started only there, and on another site its levels may differ.", "Only the nearest neighbours are listed, so longer bonds may be left out.", "The remaining notes are on the crystal's structure and ground state.", "The gap in r²SCAN is typically 20 to 30% too narrow, by our tests."], "caution": "Some of these results are doubtful; see the notes after them.", "values": {"host_band_gap_eV": 4.82, "stable_charges": [0, -1], "further_charges_may_be_stable": true, "transition_levels": [{"charges": "0/-1", "above_valence_band_eV": 0.89, "below_conduction_band_eV": 3.94}]}, "structure": {"cell": {"a": 7.118, "c": 25.142}, "sites": [["Ca", "9b", 0.1505, 0.8495, 0], ["Ca", "9b", 0.1663, 0.8337, 0.7769], ["Ca", "9b", 0.1828, 0.8172, 0.5547], ["Si", "3a", 0, 0, 0.2239], ["Si", "3a", 0, 0, 0.4379], ["Si", "3a", 0, 0, 0.6587], ["O", "3a", 0, 0, 0.059], ["O", "3a", 0, 0, 0.1595], ["O", "3a", 0, 0, 0.3721], ["O", "3a", 0, 0, 0.5928], ["O", "3a", 0, 0, 0.8294], ["O", "3a", 0, 0, 0.945], ["O", "9b", 0.1239, 0.8761, 0.6815], ["O", "9b", 0.125, 0.875, 0.4599], ["O", "9b", 0.208, 0.792, 0.9109]], "relaxed_in": "r²SCAN", "starting_structure": "a calculated one from the Materials Project"}, "ground_state": {"method": "r²SCAN", "program": "our DFT code", "energy_above_hull_meV_per_atom": 52, "magnetic_order": "none"}, "notes_on_the_results": {"notes": ["The perfect crystal gains by a distortion that a defect or a carrier set off in another calculation, so it is probably unstable at 0 K, and these numbers are for the undistorted form.", "VASP then ran HSE06 on two of the defect's structures and on the perfect cell, with the atoms held. Those are the states that were stable in r²SCAN or might become so, and the hybrid hasn't tested any other charge. The valence-band top is the perfect cell's highest level, moved by r²SCAN's step from its k-point to the true top, and the gap of 4.8 eV is HSE06's by our DFT code.", "As the Fermi level rises through the gap, the defect's charge goes from 0 to −1. (0/−1) lies 0.89 eV above the valence-band top and 3.94 eV below the conduction-band bottom. No positive state was found to be stable in the gap (but no starting structure put a second hole into the first one's distortion).", "Counting from the valence-band top, the study from r²SCAN's energies, in the same gap, has (0/−1) at 1.41 eV. That study's energy at a charge of 0 isn't plain r²SCAN's, whose self-interaction tends to spread a carrier. The trapped hole's energy is taken from its orbital, as calculated in the same structure without that carrier.", "At a charge of −1, it has 4 O at 1.75 to 1.79 Å, where Si had 4 O at 1.63 to 1.66 Å. At a charge of 0, with one unpaired electron and 70% of the atoms' spin on one O, it has 4 O at 1.74 to 1.79 Å, where Si had 4 O at 1.63 to 1.66 Å.", "With self-interaction taken out, the study in r²SCAN traps a hole 1.41 eV from the valence-band top, at a charge of 0. Methods can differ by half an eV or more on such a carrier, even on one structure.", "HSE06 often makes so wide a gap too narrow, by a few tenths of an eV or, in the widest, by over 2 eV, so levels may lie further from one edge or both than is given, and one just inside the true gap may be missed.", "The remaining notes are on the crystal's structure and ground state.", "Another structure of this formula, one from the Materials Project in space group P-1, lies 36 meV per atom below the crystal."]}, "run_times": {"this_property": ["Our DFT code, r²SCAN single point (27 atoms, 25 k-points): 12 s on 4 vCPUs (AMD EPYC).", "Our DFT code, HSE06 single point (27 atoms, 16 k-points): 40 s on 16 vCPUs (AMD EPYC).", "Our DFT code, r²SCAN single point with band energies (27 atoms, 4×4×4 k-mesh, bands at 4 k-points): 22 s on 4 vCPUs (AMD EPYC).", "Our DFT code, r²SCAN DFPT Γ-point phonons, permittivity and Born charges with their ground state (27 atoms, 25 k-points, further k-points of its own for the field's response): 68 s on 16 vCPUs (AMD EPYC).", "pydefect, finite-size charge corrections, 14 runs: 2 to 6 s each on 4 vCPUs, summing to 45 s.", "Its runs, timed or not, include those on the perfect crystal, and the semilocal search for the defect's structures."]}}